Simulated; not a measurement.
{"formula": "La2MnRh4As3", "space_group": "P-4m2", "property": "electric field gradients and quadrupole couplings", "method": {"name": "r²SCAN", "program": "dft", "known_error": "In our tests on 74 crystals, none a known magnet or with a U, 83 quadrupole couplings lay typically 10% from the measured ones, but small ones can be far off, and in four salts with nearly degenerate d orbitals Fe's Mössbauer splittings were mostly 1.6 to 3 times too large."}, "notes": ["The gradients are for atoms at rest. Vzz is the tensor's principal value of largest size. A coupling is the size of eQVzz/h, for the isotope's tabulated quadrupole moment Q (Stone, IAEA, INDC(NDS)-0833, 2021). A site's number counts its element's sites in the structure's order.", "The gradients are those of the magnetic state, whose order, uneven filling of the orbitals or slight distortion can give a site a gradient or an asymmetry that the structure's symmetry forbids. Where it makes a site's atoms differ, the largest is given. An NQR line leaves out the hyperfine field of that order, which would split it.", "The remaining notes are on the crystal's structure and ground state.", "r²SCAN can give a metal moments that are too large, or that the real one lacks, and can choose the wrong order."], "caution": "Some of these results are doubtful; see the notes after them.", "values": {"sites": {"La": {"Vzz_1e21_V_per_m2": 1.68, "asymmetry": 0.11, "isotope": "139La", "quadrupole_coupling_size_MHz": 8.38, "highest_NQR_line_MHz": 1.79}, "Mn": {"Vzz_1e21_V_per_m2": 2.61, "asymmetry": 0.0, "isotope": "55Mn", "quadrupole_coupling_size_MHz": 20.8, "highest_NQR_line_MHz": 6.24}, "Rh1": {"Vzz_1e21_V_per_m2": -4.26, "asymmetry": 0.0}, "Rh2": {"Vzz_1e21_V_per_m2": -1.92, "asymmetry": 0.0}, "Rh3": {"Vzz_1e21_V_per_m2": 11.7, "asymmetry": 0.48}, "As1": {"Vzz_1e21_V_per_m2": -0.71, "asymmetry": 0.0, "Vzz_axis": "along c", "isotope": "75As", "quadrupole_coupling_size_MHz": 5.32, "highest_NQR_line_MHz": 2.66}, "As2": {"Vzz_1e21_V_per_m2": -3.38, "asymmetry": 0.47, "Vzz_axis": "along c (towards a neighbouring Rh)", "isotope": "75As", "quadrupole_coupling_size_MHz": 25.4, "highest_NQR_line_MHz": 13.2}}}, "structure": {"cell": {"a": 4.231, "c": 10.294}, "sites": [["La", "2g", 0, 0.5, 0.2499], ["Mn", "1a", 0, 0, 0], ["Rh", "1c", 0.5, 0.5, 0.5], ["Rh", "1d", 0, 0, 0.5], ["Rh", "2g", 0, 0.5, 0.8724], ["As", "1b", 0.5, 0.5, 0], ["As", "2g", 0, 0.5, 0.635]], "relaxed_in": "r²SCAN", "starting_structure": "a calculated one from the Alexandria database"}, "ground_state": {"method": "r²SCAN", "program": "dft", "energy_above_hull_meV_per_atom": 31, "magnetic_order": "antiferromagnetic"}, "notes_on_the_results": {"notes": ["By Löwdin's projections, As1's p orbital along the axis of Vzz holds 1.22 electrons, and the two across it 1.28 each on average; As2's p orbital along the axis of Vzz holds 1.21 electrons, and the two across it 1.18 each on average. These counts move charge from anions to cations, so they compare only between sites with like neighbours, and to about 0.03 electron. In our tests an imbalance of under 0.2 electron followed the gradient poorly.", "At La, Mn, Rh1, Rh2 and Rh3, a coarser mesh of k-points may change the gradient by up to a quarter, or by 0.04 × 10²¹ V/m² where it is small."]}, "run_times": {"this_property": ["r²SCAN single point with electric field gradients, 2 runs (20 atoms, spin-polarised): 2.7 min (294 k-points) and 4.0 min (512 k-points) on 16 vCPUs (AMD EPYC).", "r²SCAN single point (20 atoms, 288 k-points, spin-polarised): 2.0 min on 16 vCPUs (AMD EPYC).", "Together these used 2.3 vCPU-hours."]}}